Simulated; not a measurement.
{"formula": "Ta2O5", "space_group": "C2/c", "property": "point defect", "of": {"defect": "interstitial Si"}, "method": {"name": "r²SCAN supercell at one k-point, searched from several starting structures in PBEsol, corrected for its size, and set against HSE06's band edges, with the energies of the states that are stable or nearly so from a larger supercell of 168 atoms", "program": "VASP 6.6.1, with our DFT code for the band edges and the permittivity, and pydefect 0.10.1 for the correction", "known_error": "This sort of defect wasn't checked systematically, but donors' levels deeper than 0.1 eV were 0.4 eV from measured ones on average, and anion vacancies' 0.6 eV; formation energies were 0.5 eV off for Schottky and Frenkel pairs, nearly all in halides, and a like calculation of neutral oxygen vacancies was 0.8 eV off; those tests had no larger supercell."}, "notes": ["Charges from +4 to 0 were calculated, in a supercell of 70 atoms whose images lie 9.7 Å apart. There, at one mean-value k-point, away from Γ, VASP relaxed 37 defect structures with PBEsol, and then, with r²SCAN, the best at each charge that the defect held. A relaxation stops, often at its first step in the second functional, once it is predicted to gain under 4 meV more in the first or 8 meV in the second, and that gain is counted. One that runs out of steps may have up to 50 meV left. The size correction (after Kumagai and Oba) uses a static permittivity of 20 to 47 by axis.", "The remaining notes are on the crystal's structure and ground state.", "In a wide-gap oxide of Ti, V, Nb, Ta, Mo or W, the gap in r²SCAN is typically 0 to 15% below the measured edge of absorption, by our tests."], "caution": "Some of these results are doubtful; see the notes after them.", "values": {"host_band_gap_eV": 4.69, "stable_charges": [4, 3, 2], "further_charges_may_be_stable": true, "transition_levels": [{"charges": "+4/+3", "above_valence_band_eV": 3.7, "below_conduction_band_eV": 0.99, "kind": "electron localised at the defect"}, {"charges": "+3/+2", "above_valence_band_eV": null, "below_conduction_band_eV": null}], "formation_energy_with_fermi_level_at_valence_band_top_eV": {"+4": -13.12, "+3": -9.42, "+2": null}, "formation_energy_with_fermi_level_in_mid_gap_eV": -3.74, "growth_for_these_energies": {"favours_the_defect": "most", "chemical_potentials_from_elements_at_0_K_eV": {"Si": -0.86}, "in_equilibrium_with": ["solid SiO₂ from the Materials Project", "solid Ta₅Si₃ from the Materials Project"]}, "unpaired_electrons": {"+4": 0, "+3": 1}, "capture_of_a_carrier": {"charge_before": 3, "captures": "hole", "zero_phonon_line_eV": 3.7, "relaxation_energy_eV": 0.97, "mean_phonon_energy_meV": 79, "huang_rhys_factor": 12.2, "classical_barrier_to_nonradiative_capture_eV": 1.93, "emission_peak_if_radiative_eV": 2.73, "emission_width_at_300_K_eV": 0.68}}, "structure": {"cell": {"a": 12.82, "b": 4.867, "c": 5.534, "beta": 103.83}, "sites": [["Ta", "8f", 0.1403, 0.2463, 0.2653], ["O", "4e", 0, 0.1032, 0.25], ["O", "8f", 0.1103, 0.4452, 0.975], ["O", "8f", 0.2049, 0.0707, 0.6276]], "relaxed_in": "r²SCAN", "starting_structure": "a calculated one from the Open Quantum Materials Database"}, "ground_state": {"method": "r²SCAN", "program": "our DFT code", "energy_above_hull_meV_per_atom": 0, "magnetic_order": "none"}, "notes_on_the_results": {"notes": ["Aligned by the mean electrostatic potential, HSE06's valence-band top lies 0.72 eV below r²SCAN's, and its conduction-band bottom 0.33 eV above r²SCAN's, whose gap is 3.64 eV with the supercell's settings. These values leave out spin–orbit coupling, which narrows the ground state's gap by 0.04 eV. Unless it is said below, a deep level stays put while those edges move, so its depth changes by that edge's shift.", "With r²SCAN, VASP also relaxed the states that are stable or nearly so in a larger supercell, of 168 atoms whose images lie 12.8 Å apart, and corrected them likewise. That changed their energies by +0.26 eV at +4 and +0.09 eV at +3 with the electron trapped. The results include those changes, while the structures, the relaxation that follows a capture and any other state's energy are the first cell's. Counting from the valence-band top, the first cell alone gave (+4/+3) at 3.87 eV; (+3/+2) not settled; (+2/+1) not settled; (+1/0) not settled. A still larger cell might move (+4/+3) and the formation energy by up to as much again, either way.", "At the level (+4/+3) the electron is localised on a single Ta (one with 6 O neighbours). Its energy is taken from the orbital that it fills, in the distorted cell with that orbital empty, since r²SCAN would spread it out, and moves with the conduction-band bottom from r²SCAN to HSE06. The level (+3/+2) isn't given: a further electron may well be held like the one before it, but this method can't show how deeply. It isn't known whether the defect can turn negative.", "At a charge of +4, it has 6 O at 1.74 to 1.91 Å. At a charge of +3 the defect has the localised electron. 76% of its orbital is on one Ta. The Ta's 6 bonds to O, of 1.95 to 2.05 Å, lengthen by between 0.00 and 0.13 Å.", "From its element at 0 K, whatever else that would form, it costs 0.86 eV less.", "At a charge of +3 the defect can capture a hole from the valence-band top, which frees 3.70 eV. The atoms then move, by 2.0 amu^½ Å in mass-weighted distance, and give 0.97 eV to phonons, so the emission peaks at 2.73 eV. Of that relaxation, 0.42 eV is the correction for the cell's size, mostly for the ions' polarisation beyond it. The motion and its forces are only those within the cell. By the forces that set off that motion, the phonons' mean energy is 79 meV, and so the Huang–Rhys factor is 12. That makes the band 0.65 eV wide at half its height in the cold, and 0.68 eV at 300 K. The two states' parabolas cross 1.9 eV up, which is the classical barrier to capture without light. Any error in HSE06's gap passes into these energies. Stiff modes rule the phonons' mean energy, so the Huang–Rhys factor is a lower bound. The hole is taken from its band's edge, though by this method it first traps itself in this crystal, by 0.51 eV, which would lower the zero-phonon line by as much. In our tests in GaN, this method's emission peaks were 0.15 to 0.9 eV too low.", "These further numbers aren't settled. A state at a charge of +2 isn't counted, since this method can't put a further, loosely held electron on the same footing as the trapped first one. If it is counted, then by r²SCAN's own states, at +4, +2, +1 and 0, without the trapped one, the metastable (+1/0) lies 0.74 eV below the conduction-band bottom, (+4/+2) lies 0.27 eV below the conduction-band bottom and (+2/+1) lies 1.42 eV inside the conduction band.", "Whether a charge more negative than +2 is stable isn't known, since that turns on an energy that this method can't give.", "These numbers aren't settled, and are only for information. With the Fermi level at the valence-band top, the formation energy came out at −4.97 eV or less at a charge of +2, −0.40 eV or less at +1 and 4.27 eV or less at 0. A bound isn't a run's energy, but that of the next charge with a weakly bound carrier added.", "O₂ is taken as no richer than at 1000 K and 1 bar, and all else is at 0 K. With the Fermi level less than 3.28 eV above the valence-band top its energy is below zero, so it would form until it had pushed the Fermi level back.", "The size correction reaches 1.5 eV in the first supercell, so the energy at a charge of +4 is less sure. Only its likeliest places were calculated, so a lower one may have been missed. Only the nearest neighbours are listed, so longer bonds may be left out. In such a compound of Ta, HSE06's gap may be too wide as well as too narrow, and the levels' depths err with it. The edges' error also passes into the formation energies of charged states, and of those with a shallow or localised carrier.", "This defect has no settled list of stable charges in HSE06, so the functionals aren't compared on those, or on whether it has donor or acceptor levels. The one level that can be compared is (+4/+3): r²SCAN and HSE06 put it 79% and 83% of the way up their gaps, and differ by 4% of the gap. Levels that aren't settled in r²SCAN or HSE06 are left out of this comparison, and the functionals may differ more on those. These results aren't independent: the hybrid starts from r²SCAN's structures and spins and tries no other charge, and r²SCAN takes HSE06's band edges. The defect wasn't calculated in DD-RSH-CAM.", "Across a series of dopants between the atoms in this crystal, r²SCAN, HSE06 and DD-RSH-CAM mostly agree on the trend of the levels that all three give as values. Among 7 dopants, 13 pairs of those levels have the same charges and lie at least 5% of the gap apart in some functional, and all three put 11 of these pairs in the same order. That leaves out any level that one of them doesn't settle, on which they may agree less. On whether a dopant can turn positive, negative, both or neither anywhere in the gap, they agree for 6 of the 6 whose stable charges all three give."]}, "run_times": {"this_property": ["Our DFT code, r²SCAN single point (14 atoms, 60 k-points): 4 s on 4 vCPUs (AMD EPYC).", "Our DFT code, HSE06 single point with band energies (14 atoms, 36 k-points, bands at 7 k-points): 61 s on 16 vCPUs (AMD EPYC).", "Our DFT code, r²SCAN single point with band energies (14 atoms, 120 k-points, bands at 4 k-points): 8 s on 4 vCPUs (AMD EPYC).", "Our DFT code, r²SCAN DFPT Γ-point phonons, permittivity and Born charges with their ground state (14 atoms, 60 k-points, further k-points of its own for the field's response): 23 s on 16 vCPUs (AMD EPYC).", "pydefect, finite-size charge corrections, 37 runs: 1 to 8 s each on 4 vCPUs (AMD EPYC), summing to 94 s.", "Its runs, timed or not, include those on the perfect crystal, and any on an element, but not those behind its hull of competing phases."]}}